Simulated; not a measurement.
{"formula": "LaFe2Si2", "space_group": "I4/mmm", "property": "electric field gradients and quadrupole couplings", "method": {"name": "r²SCAN", "program": "dft", "known_error": "In our tests on 74 crystals, none a known magnet or with a U, 83 quadrupole couplings lay typically 10% from the measured ones, but small ones can be far off, and in four salts with nearly degenerate d orbitals Fe's Mössbauer splittings were mostly 1.6 to 3 times too large."}, "notes": ["The gradients are for atoms at rest. Vzz is the tensor's principal value of largest size. A coupling is the size of eQVzz/h, for the isotope's tabulated quadrupole moment Q (Stone, IAEA, INDC(NDS)-0833, 2021).", "The gradients are those of the magnetic state, whose order, uneven filling of the orbitals or slight distortion can give a site a gradient or an asymmetry that the structure's symmetry forbids. Where it makes a site's atoms differ, the largest is given. An NQR line leaves out the hyperfine field of that order, which would split it.", "The remaining notes are on the crystal's structure and ground state.", "r²SCAN puts the magnetic metals Cr, Fe and Co too low in energy beside many of their compounds, so one that has been made can seem unstable, most of all where that element is among its competing phases.", "r²SCAN can give a metal moments that are too large, or that the real one lacks, and can choose the wrong order."], "caution": "Some of these results are doubtful; see the notes after them.", "values": {"sites": {"La": {"Vzz_1e21_V_per_m2": -7.0, "asymmetry": 0.04, "Vzz_axis": "along c", "isotope": "139La", "quadrupole_coupling_size_MHz": 34.9, "highest_NQR_line_MHz": 7.48}, "Fe": {"Vzz_1e21_V_per_m2": -0.18, "asymmetry": 0.88}, "Si": {"Vzz_1e21_V_per_m2": 3.47, "asymmetry": 0.18}}}, "structure": {"cell": {"a": 4.116, "c": 10.124}, "sites": [["La", "2a", 0, 0, 0], ["Fe", "4d", 0, 0.5, 0.25], ["Si", "4e", 0, 0, 0.3687]], "relaxed_in": "r²SCAN", "starting_structure": "a calculated one from the Materials Project"}, "ground_state": {"method": "r²SCAN", "program": "dft", "energy_above_hull_meV_per_atom": 26, "magnetic_order": "antiferromagnetic"}, "notes_on_the_results": {"notes": ["At Fe and Si, a coarser mesh of k-points may change the gradient by up to a quarter, or by 0.04 × 10²¹ V/m² where it is small.", "Where the asymmetry is near 1, Vzz's sign and axis say little.", "The remaining notes are on the crystal's structure and ground state.", "In its magnetic order, a distortion strains the crystal by up to 1.6%, which is averaged out in the structure that is given."]}, "run_times": {"this_property": ["r²SCAN single point with electric field gradients, 2 runs (10 atoms, spin-polarised): 48 s (1,152 k-points) and 78 s (2,352 k-points) on 16 vCPUs (AMD EPYC)."]}}